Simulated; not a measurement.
{"formula": "C5H12N2O", "space_group": "C2/c", "property": "spin–orbit splittings at the band edges", "method": {"name": "r²SCAN with spin–orbit coupling", "program": "dft", "known_error": "In our tests on 11 semiconductors with no atom heavier than tellurium, r²SCAN's split-off energies were typically 5% under the measured ones (in Carrier and Wei, arXiv:cond-mat/0403409), while its gaps are usually too narrow, and its spin splittings have had only one test against measurement (Sakano et al., arXiv:1205.3005)."}, "notes": ["The bands, and so the gap, were made self-consistent with spin–orbit coupling, with no atom moved.", "The crystal has an inversion, which with time reversal keeps every level twofold, so no band's spins are split.", "Coordinates of k are in the reciprocal axes of the conventional cell.", "The remaining notes are on the crystal's structure and ground state.", "In a crystal of molecules, the gap in r²SCAN+rVV10 was typically 35 to 45% narrower than by G₀W₀ in our tests."], "structure": {"cell": {"a": 10.141, "b": 6.186, "c": 9.6, "beta": 95.9}, "sites": [["C", "4e", 0, 0.0165, 0.25], ["C", "8f", 0.0503, 0.3068, 0.6092], ["C", "8f", 0.1902, 0.0133, 0.1158], ["H", "8f", 0.0445, 0.3639, 0.8628], ["H", "8f", 0.0434, 0.2863, 0.4954], ["H", "8f", 0.1244, 0.4308, 0.6404], ["H", "8f", 0.1637, 0.0472, 0.0042], ["H", "8f", 0.2109, 0.1656, 0.1703], ["H", "8f", 0.2208, 0.4121, 0.3742], ["O", "4e", 0, 0.2169, 0.25], ["N", "8f", 0.0848, 0.1004, 0.6762]], "relaxed_in": "r²SCAN+rVV10", "starting_structure": "a measured one from the Crystallography Open Database"}, "values": {"r²SCAN_gap_without_the_coupling_eV": 5.08, "r²SCAN_gap_with_the_coupling_eV": 5.08, "valence_top_at": "zone-boundary point k = (0.5, 0.5, −0.5)", "conduction_bottom_at": "Γ", "valence_spin_splitting_meV": 0, "valence_spin_splitting_coefficient_α_eV_Å": 0, "conduction_spin_splitting_meV": 0, "conduction_spin_splitting_coefficient_α_eV_Å": 0}, "ground_state": {"method": "r²SCAN+rVV10", "program": "dft", "energy_above_hull_meV_per_atom": 126, "magnetic_order": "none"}, "notes_on_the_results": {"notes": ["Without the coupling, neither edge is a threefold level that lies clear of the other bands, so no split-off energy is given.", "The remaining notes are on the crystal's structure and ground state.", "Its volume ends 10% smaller than in the measured structure from which it began. The calculation leaves out thermal and zero-point expansion.", "Another structure of this formula, a measured one (COD 1100992) in space group P2_1/c, made of separate C₅H₁₂ON₂ molecules whose atoms are bonded differently, lies 73 meV per atom below the crystal."]}, "run_times": {"this_property": ["r²SCAN single point (40 atoms, 36 k-points): 12 s on 4 vCPUs (AMD EPYC).", "r²SCAN single point (40 atoms, 128 k-points): 8 s on 16 vCPUs (AMD EPYC).", "r²SCAN single point with band energies, 3 runs (40 atoms, 36 k-points): from 5 s (bands at 15 k-points) to 10 s (bands at 79 k-points) on 16 vCPUs (AMD EPYC), summing to 22 s.", "r²SCAN+SOC single point with band energies (40 atoms, 36 k-points, with a search for the band edges over many further k-points): 16 s on 16 vCPUs (AMD EPYC).", "Together these used 13 vCPU-minutes."]}}